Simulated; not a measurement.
{"series": "Responses to fields and strains: HfO2 with 2n Al on cation sites and n anion vacancies, in a cell of 32 formula units, with the dopants in quasi-random arrangement 2, stress-free", "what_changes": "the number n", "about": "These values are gathered from the members' own records, and the series may have further members that aren't given here. A pair of members is compared in the methods that have both. The methods disagree on it if two put it in opposite orders, each by more than any stated margin, and it's otherwise too close to tell if one is within that margin. Signs are counted likewise. A percentage is null where the mean size is within the margin. Agreement between methods doesn't show that they're right.", "quantities": [{"quantity": "the polar phase's mean static permittivity", "methods_and_checks": ["DFT, for one domain at 0 K, from structures that the learned potential PET-MAD proposed. Each functional has its own relaxations. Against measurements, the static permittivity of stress-free cells in r²SCAN+rVV10 had errors of −31 to +145% (8 values) in HfO2 and its alloys and −11 to +27% (6 values) in ZrO2 and its alloys."], "members": [{"member": "n = 0 (Hf32O64)", "r²SCAN+rVV10": 20.9, "r²SCAN": 21.6, "PBEsol": 22.3, "LDA": 21.1, "HSE06": 20.8}, {"member": "n = 1 (Hf30Al2O63)", "r²SCAN+rVV10": 21.3, "r²SCAN": 22.5, "PBEsol": 22.6, "LDA": 21.2, "HSE06": 22.0}, {"member": "n = 2 (Hf28Al4O62)", "r²SCAN+rVV10": 21.3, "r²SCAN": 21.9, "PBEsol": 22.6, "LDA": 22.3, "HSE06": 21.2}], "agreement": {"margin": 0.2, "all methods": {"on_each_member's_sign": {"agree": 3, "disagree": 0}, "on_each_pair's_order": {"agree": 1, "disagree": 1, "too_close_to_tell": 1}}, "r²SCAN against r²SCAN+rVV10": {"on_each_member's_sign": {"agree": 3, "disagree": 0}, "on_each_pair's_order": {"agree": 2, "disagree": 0, "too_close_to_tell": 1}, "mean_difference": 0.833, "mean_absolute_difference_as_percent_of_the_mean_size": 3.9, "mean_absolute_difference_in_changes_between_members_as_percent_of_their_mean_size": 150.0}, "PBEsol against r²SCAN+rVV10": {"on_each_member's_sign": {"agree": 3, "disagree": 0}, "on_each_pair's_order": {"agree": 2, "disagree": 0, "too_close_to_tell": 1}, "mean_difference": 1.33, "mean_absolute_difference_as_percent_of_the_mean_size": 6.3, "mean_absolute_difference_in_changes_between_members_as_percent_of_their_mean_size": 25.0}, "LDA against r²SCAN+rVV10": {"on_each_member's_sign": {"agree": 3, "disagree": 0}, "on_each_pair's_order": {"agree": 1, "disagree": 0, "too_close_to_tell": 2}, "mean_difference": 0.367, "mean_absolute_difference_as_percent_of_the_mean_size": 2.0, "mean_absolute_difference_in_changes_between_members_as_percent_of_their_mean_size": 275.0}, "HSE06 against r²SCAN+rVV10": {"on_each_member's_sign": {"agree": 3, "disagree": 0}, "on_each_pair's_order": {"agree": 2, "disagree": 0, "too_close_to_tell": 1}, "mean_difference": 0.167, "mean_absolute_difference_as_percent_of_the_mean_size": 1.4, "mean_absolute_difference_in_changes_between_members_as_percent_of_their_mean_size": 200.0}}}, {"quantity": "the polar phase's e33, in C/m²", "methods_and_checks": ["DFT, for one domain at 0 K, from structures that the learned potential PET-MAD proposed. Each functional has its own relaxations. Signs are for an axis along the polarisation, as counted from the fluorite structure. This quantity wasn't checked against measurements in HfO2 or ZrO2."], "members": [{"member": "n = 0 (Hf32O64)", "r²SCAN+rVV10": -1.4, "r²SCAN": -1.27, "PBEsol": -1.34, "LDA": -1.47, "HSE06": -1.3}, {"member": "n = 1 (Hf30Al2O63)", "r²SCAN+rVV10": -1.87, "r²SCAN": -1.96, "PBEsol": -1.82, "LDA": -1.9, "HSE06": -2.06}, {"member": "n = 2 (Hf28Al4O62)", "r²SCAN": -1.34, "LDA": -1.77, "HSE06": -1.26}]}, {"quantity": "the polar phase's d33 with its plane clamped, in pm/V", "methods_and_checks": ["DFT, for one domain at 0 K, from structures that the learned potential PET-MAD proposed. Each functional has its own relaxations. Signs are for an axis along the polarisation, as counted from the fluorite structure. This quantity wasn't checked against measurements in HfO2 or ZrO2."], "members": [{"member": "n = 0 (Hf32O64)", "r²SCAN+rVV10": -3.42, "r²SCAN": -3.1, "PBEsol": -3.42, "LDA": -3.64, "HSE06": -3.11}, {"member": "n = 1 (Hf30Al2O63)", "r²SCAN+rVV10": -4.98, "r²SCAN": -5.32, "PBEsol": -5.1, "LDA": -5.15, "HSE06": -5.63}, {"member": "n = 2 (Hf28Al4O62)", "note": "Its own record lists a doubt. The polar phase's softest strain has a modulus of 43 GPa in r²SCAN+rVV10, 37 GPa in r²SCAN, 40 GPa in PBEsol, 18 GPa in LDA and 40 GPa in HSE06, so the constants d that involve it are uncertain.", "r²SCAN": -4.85, "PBEsol": -5.12, "LDA": -11.12, "HSE06": -4.17}]}, {"quantity": "the tetragonal phase's mean static permittivity", "methods_and_checks": ["DFT, for one domain at 0 K, from structures that the learned potential PET-MAD proposed. Each functional has its own relaxations. Against measurements, the static permittivity of stress-free cells in r²SCAN+rVV10 had errors of −31 to +145% (8 values) in HfO2 and its alloys and −11 to +27% (6 values) in ZrO2 and its alloys."], "members": [{"member": "n = 0 (Hf32O64)", "r²SCAN+rVV10": 79.6, "r²SCAN": 122.1, "PBEsol": 85.4, "LDA": 56.2, "HSE06": 81.3}, {"member": "n = 1 (Hf30Al2O63)", "note": "In every method the tetragonal cell has distorted with the cell's own period, and only 46 to 50% of the Hf and Zr that could have eight bonds keep them. That can halve its permittivity.", "r²SCAN+rVV10": 32.5, "r²SCAN": 33.5, "PBEsol": 35.2, "LDA": 34.4, "HSE06": 32.5}, {"member": "n = 2 (Hf28Al4O62)", "note": "In every method the tetragonal cell has distorted with the cell's own period, and only 38 to 48% of the Hf and Zr that could have eight bonds keep them. That can halve its permittivity.", "r²SCAN+rVV10": 25.3, "r²SCAN": 26.0, "PBEsol": 27.7, "LDA": 27.4, "HSE06": 25.0}], "agreement": {"margin": 0.6, "all methods": {"on_each_member's_sign": {"agree": 3, "disagree": 0}, "on_each_pair's_order": {"agree": 3, "disagree": 0}}, "r²SCAN against r²SCAN+rVV10": {"on_each_member's_sign": {"agree": 3, "disagree": 0}, "on_each_pair's_order": {"agree": 3, "disagree": 0}, "mean_difference": 14.7, "mean_absolute_difference_as_percent_of_the_mean_size": 32.2, "mean_absolute_difference_in_changes_between_members_as_percent_of_their_mean_size": 77.0}, "PBEsol against r²SCAN+rVV10": {"on_each_member's_sign": {"agree": 3, "disagree": 0}, "on_each_pair's_order": {"agree": 3, "disagree": 0}, "mean_difference": 3.63, "mean_absolute_difference_as_percent_of_the_mean_size": 7.9, "mean_absolute_difference_in_changes_between_members_as_percent_of_their_mean_size": 6.3}, "LDA against r²SCAN+rVV10": {"on_each_member's_sign": {"agree": 3, "disagree": 0}, "on_each_pair's_order": {"agree": 3, "disagree": 0}, "mean_difference": -6.47, "mean_absolute_difference_as_percent_of_the_mean_size": 19.9, "mean_absolute_difference_in_changes_between_members_as_percent_of_their_mean_size": 47.0}, "HSE06 against r²SCAN+rVV10": {"on_each_member's_sign": {"agree": 3, "disagree": 0}, "on_each_pair's_order": {"agree": 3, "disagree": 0}, "mean_difference": 0.467, "mean_absolute_difference_as_percent_of_the_mean_size": 1.5, "mean_absolute_difference_in_changes_between_members_as_percent_of_their_mean_size": 3.7}}}, {"quantity": "the monoclinic phase's mean static permittivity", "methods_and_checks": ["DFT, for one domain at 0 K, from structures that the learned potential PET-MAD proposed. Each functional has its own relaxations. Against measurements, the static permittivity of stress-free cells in r²SCAN+rVV10 had errors of −31 to +145% (8 values) in HfO2 and its alloys and −11 to +27% (6 values) in ZrO2 and its alloys."], "members": [{"member": "n = 0 (Hf32O64)", "r²SCAN+rVV10": 17.3, "r²SCAN": 17.6, "PBEsol": 18.2, "LDA": 17.5, "HSE06": 17.0}, {"member": "n = 1 (Hf30Al2O63)", "r²SCAN+rVV10": 17.2, "r²SCAN": 17.3, "PBEsol": 18.2, "LDA": 17.6, "HSE06": 16.6}, {"member": "n = 2 (Hf28Al4O62)", "r²SCAN+rVV10": 16.7, "r²SCAN": 17.1, "PBEsol": 17.6, "LDA": 16.8, "HSE06": 16.6}], "agreement": {"margin": 0.2, "all methods": {"on_each_member's_sign": {"agree": 3, "disagree": 0}, "on_each_pair's_order": {"agree": 1, "disagree": 0, "too_close_to_tell": 2}}, "r²SCAN against r²SCAN+rVV10": {"on_each_member's_sign": {"agree": 3, "disagree": 0}, "on_each_pair's_order": {"agree": 1, "disagree": 0, "too_close_to_tell": 2}, "mean_difference": 0.267, "mean_absolute_difference_as_percent_of_the_mean_size": 1.6, "mean_absolute_difference_in_changes_between_members_as_percent_of_their_mean_size": 50.0}, "PBEsol against r²SCAN+rVV10": {"on_each_member's_sign": {"agree": 3, "disagree": 0}, "on_each_pair's_order": {"agree": 2, "disagree": 0, "too_close_to_tell": 1}, "mean_difference": 0.933, "mean_absolute_difference_as_percent_of_the_mean_size": 5.5, "mean_absolute_difference_in_changes_between_members_as_percent_of_their_mean_size": 16.7}, "LDA against r²SCAN+rVV10": {"on_each_member's_sign": {"agree": 3, "disagree": 0}, "on_each_pair's_order": {"agree": 2, "disagree": 0, "too_close_to_tell": 1}, "mean_difference": 0.233, "mean_absolute_difference_as_percent_of_the_mean_size": 1.4, "mean_absolute_difference_in_changes_between_members_as_percent_of_their_mean_size": 50.0}, "HSE06 against r²SCAN+rVV10": {"on_each_member's_sign": {"agree": 3, "disagree": 0}, "on_each_pair's_order": {"agree": 1, "disagree": 0, "too_close_to_tell": 2}, "mean_difference": -0.333, "mean_absolute_difference_as_percent_of_the_mean_size": 2.0, "mean_absolute_difference_in_changes_between_members_as_percent_of_their_mean_size": 83.3}}}]}